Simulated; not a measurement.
{"formula": "La2AgAl2", "space_group": "C2/m", "property": "relaxed structure and formation energy", "method": {"name": "r²SCAN", "program": "dft", "known_error": "On alloys and other crystals with few anions or none in our tests, it missed measured formation enthalpies by 0.05 eV per atom and volumes by 1.5% on average. Its competing phases and elements may have used any of our builds. Put on one zero, their energies agreed within 0.13 meV per atom in nine of ten, but about one magnetic run in fifty ended in another state."}, "notes": ["A learned potential took the relaxation's first steps, and DFT finished it. No distortion of lower symmetry was looked for, except any that an order of spins or orbitals brings, so the crystal may be unstable against one.", "The hull is built from a list of measured and predicted phases of these elements, in the same method. Most of those were relaxed by a learned potential and then loosely by DFT, which in a few left the potential's cell as it was.", "In our tests the cohesive energies of 22 transition metals missed by 0.4 eV per atom on average, and a compound carries its elements' errors in proportion.", "The states at the Fermi level are averaged over about 0.1 eV.", "A label such as La1 counts that element's sites, in the structure's order.", "The formation energy is relative to double hcp La, fcc Ag and fcc Al.", "Our list of phases has no other structure of this formula, so none was compared."], "values": {"formation_energy_eV_per_atom": -0.402, "energy_above_hull_meV_per_atom": 47, "cohesive_energy_eV_per_atom": 3.99, "band_gap_eV": 0.0, "states_at_fermi_level_per_eV_per_atom": 0.74, "unenhanced_sommerfeld_coefficient_mJ_per_K2_per_mol_of_atoms": 1.75, "density_g_per_cm3": 5.57, "volume_Å3_per_atom": 26.19, "magnetic_order": "none", "dimensions_of_bonding": 3, "is_polar": false, "nearest_neighbours_Å": {"Al–Al": 2.65, "Ag–Al": 2.72, "La–Al": 3.26, "La–Ag": 3.28}, "neighbours": {"La1": "6 Al at 3.26 to 3.35 Å, 2 Ag at 3.57 Å and 4 La (1 at 3.60, 1 at 3.87 and 2 at 3.96 Å)", "La2": "4 Ag (3 at 3.28 and 1 at 3.35 Å), 7 Al at 3.32 to 3.54 Å and 3 La (1 at 3.87 and 2 at 3.96 Å)", "Ag": "4 Al (3 at 2.72 and 1 at 2.94 Å) and 6 La (3 at 3.28, 1 at 3.35 and 2 at 3.57 Å)", "Al1": "1 Al at 2.65 Å, 3 Ag (2 at 2.72 and 1 at 2.94 Å) and 6 La at 3.32 to 3.54 Å", "Al2": "1 Al at 2.68 Å, 1 Ag at 2.72 Å (Al–Al–Ag 118°) and 7 La at 3.26 to 3.36 Å"}, "shortest_distances_of_other_pairs_Å": {"Ag–Ag": 3.95}, "lowest_mixture_of_other_formulas": [{"formula": "LaAgAl", "space_group": "Imm2", "share_of_atoms": 0.6, "formation_energy_eV_per_atom": -0.439, "structure_is_by_analogy": true}, {"formula": "LaAl", "space_group": "Cmcm", "share_of_atoms": 0.4, "formation_energy_eV_per_atom": -0.466, "structure_is_from": "the Materials Project"}], "energy_above_that_mixture_meV_per_atom": 47}, "structure": {"cell": {"a": 10.975, "b": 4.794, "c": 11.241, "beta": 117.67}, "sites": [["La", "4i", 0.081, 0, 0.3929], ["La", "4i", 0.3142, 0, 0.8254], ["Ag", "4i", 0.3742, 0, 0.1458], ["Al", "4i", 0.0825, 0, 0.9436], ["Al", "4i", 0.3776, 0, 0.3892]], "relaxed_in": "r²SCAN", "before_relaxation": {"source": "a calculated one from the Alexandria database", "space_group": "C2/m", "cell": {"a": 11.005, "b": 4.795, "c": 11.141, "beta": 117.62}, "sites": [["La", "4i", 0.0802, 0, 0.3943], ["La", "4i", 0.3176, 0, 0.8218], ["Ag", "4i", 0.3694, 0, 0.1431], ["Al", "4i", 0.0834, 0, 0.9439], ["Al", "4i", 0.3756, 0, 0.3891]]}}, "notes_on_the_results": {"notes": ["No lower state came from starting with parallel or opposed spins. The relaxation ended with a net 0.12 μB in its cell of 10 atoms, which counts as only a trace, so the final run had no spin."]}, "run_times": {"relaxation_and_ground_state": ["The learned potential PET-MAD, first guess at the structure, which DFT may not use (10 atoms): 11 s on 4 vCPUs (AMD EPYC).", "r²SCAN single point, 4 runs (10 atoms): from 13 s (128 k-points, light settings) to 20 s (40 k-points, spin-polarised) on 4 vCPUs (AMD EPYC), summing to 66 s.", "r²SCAN single point, 9 runs: from 11 s (10 atoms, 128 k-points, spin-polarised, light settings) to 51 s (20 atoms, 96 k-points, spin-polarised, light settings) on 16 vCPUs (AMD EPYC), summing to 3.5 min.", "r²SCAN relaxation, 2 runs (10 atoms, 192 k-points, spin-polarised): 49 s (6 steps) and 65 s (7 steps) on 16 vCPUs (AMD EPYC).", "r²SCAN single point with band energies (10 atoms, 192 k-points, bands at 278 k-points): 16 s on 16 vCPUs (AMD EPYC).", "Together these used 97 vCPU-minutes."]}}